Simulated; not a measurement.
{"material": "amorphous As₄₈S₅₂", "family": "chalcogenide glasses", "design": {"Ge": 0, "As": 48, "Sb": 0, "Si": 0, "Ga": 0, "chalcogens": {"S": 100}}, "nominal_atomic_percent": {"As": 48, "S": 52.0}, "method": "A learned potential (a NEP fitted to r²SCAN-D3) cooled 16 melts of about 400 atoms from 1400 K at 0.5 K/ps in LAMMPS. The melts were cooled under 0.1 GPa, which was then released. The densities and neighbours are the potential's, at 300 K, over the 16 that stayed amorphous. The mean coordination counts an atom's neighbours, which lie within 1.18 times the sum of the covalent radii. The neighbours are counted in the same way. The rest are means over small cells, which the potential quenched faster. r²SCAN-D3 in the DFT code relaxed the atoms without spin, in a cell whose volume the potential had set, and HSE06 was run on the result. A gap lies between a cell's highest filled and lowest empty levels at Γ. The gap without tail states leaves about four orbitals per hundred atoms out of each band. The formation energy is from the elements' crystals, with no correction. The quench is many orders of magnitude faster than any real melt's, and the glass has no hydrogen or pores, so a deposited film may be denser or lighter. This composition may crystallise or unmix when it is really melted. In tests r²SCAN-D3 lowered the potential's resting cells by 20 to 75 meV/atom, so the potential's structures are approximate.", "check_against_measurements": {"summary": "This method's density was compared with 44 bulk chalcogenide glasses. It was 5% low on average and 12% low at worst, and a change between any two was off by 4.4% (root mean square). Between like glasses of one series it did no better than keeping the volume of an atom constant. The error follows the composition, for a reason that is unchecked. Ge–As–Se glasses with at most 25% Ge and at least 60% Se were 6 to 10% too light and GeS₂ 12%, while selenides with 33 to 40% Ge were within 2%, glasses with Ga within about 3%, and tellurides 0 to 5% too light. The number density is the same quantity over the known mean mass, so it has the same errors. No deposited film was compared, and nor was any gap, formation energy or coordination number.", "properties": {"density": {"bar": "met", "least_change_taken_as_resolved": "13%"}, "number density": {"bar": "met", "least_change_taken_as_resolved": "13%"}}}, "density_g_per_cm3": {"mean": 3.181, "standard_error": 0.011}, "atoms_per_nm3": {"mean": 36.401, "standard_error": 0.123}, "mean_coordination": {"mean": 2.481, "standard_error": 0.002}, "formation_energy_ev_per_atom": {"mean": -0.044, "standard_error": 0.004}, "r2scan_gap_ev": {"mean": 0.916, "standard_error": 0.173}, "r2scan_gap_without_tail_states_ev": {"mean": 1.885, "standard_error": 0.049}, "hse06_gap_ev": {"mean": 1.342, "standard_error": 0.195}, "hse06_gap_without_tail_states_ev": {"mean": 2.426, "standard_error": 0.05}, "each_glass_density_g_per_cm3": [3.148, 3.16, 3.218, 3.208, 3.182, 3.117, 3.222, 3.266, 3.149, 3.178, 3.19, 3.227, 3.223, 3.165, 3.135, 3.118], "neighbours": {"As": {"As": {"number": 0.83, "distance_angstrom": 2.537}, "S": {"number": 2.167, "distance_angstrom": 2.285}}, "S": {"As": {"number": 2.0, "distance_angstrom": 2.285}, "S": {"number": 0.005, "distance_angstrom": 2.037}}}, "small_cells": {"asked": 6, "relaxed": 6, "with_hse06": 6, "whose_relaxation_ended_early": 0, "with_crystalline_order": 0}, "run_times": ["a learned potential's quench at 0.5 K/ps in LAMMPS, 4 melts to a run, 4 runs (400 atoms): 5,148 to 5,227 s each on 4 vCPUs (Intel Xeon).", "a learned potential's quench of 6 small cells in LAMMPS (79 atoms): 231 s on 4 vCPUs (AMD EPYC).", "r²SCAN-D3 relaxation, 6 runs (79 to 80 atoms): 128 to 319 s each on 16 vCPUs (AMD EPYC, Intel Xeon).", "r²SCAN-D3 single point, 6 runs (79 to 80 atoms): 7 to 25 s each on 16 vCPUs (AMD EPYC, Intel Xeon).", "HSE06 single point, 6 runs (79 to 80 atoms): 21 to 62 s each on 16 vCPUs (AMD EPYC, Intel Xeon)."]}